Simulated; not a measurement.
{"step": "AlHI* → AlI* + H*", "face": "θ-CuAl₂(101)", "about": "Part of a network of reactions for the thermal atomic layer deposition of CuAl2 on itself. The slab was cut from the crystal at rev-vdW-DF2's lattice (a = 6.044, c = 4.870 Å), and is 6.3 Å thick, with its lowest 42% of atoms held and Al and Cu outermost. In rev-vdW-DF2 its surface energy is 20% above that of the lowest face that was tried, (001), at chemical potentials midway between those of the film's equilibria with its two neighbouring solids. In rev-vdW-DF2's tests of this slab with Cl, CO and an adatom, a finer k-mesh than the energies' moved an energy of adsorption by up to 0.03 eV (2.5%), a wider cell (where the site was the same) by 0.01 eV (1.1%), and more held layers by 0.11 eV (10.4%), where the percentages are of those energies' mean size. By rev-vdW-DF2's static energies this ending would take up more Al even at the film's Al-poor limit, so a lone fragment here binds to a face that would probably be partly covered. The film is taken to be this form of the crystal, though it may grow in another, or be amorphous.", "method": "Plane-wave PAW DFT in our DFT code. rev-vdW-DF2 made the structures and vibrations, from starts that learned potentials proposed, and r²SCAN+rVV10, optB88-vdW and RPBE are single points on those structures. optB88-vdW is close kin to rev-vdW-DF2, so their agreement shows little, and RPBE has no dispersion, so it binds large fragments too weakly. A star marks what is adsorbed. Each fragment is alone in its cell on a clean face, where a film that grows is crowded and rough. Energies are electronic, with no zero-point energy unless they say so. The slab is Al48Cu24, with its lowest 30 atoms held, in a cell of 1.41 nm² by 22.5 Å, with a dipole correction. Its k-mesh is 2×2 shifted for structures and 3×3 shifted for energies, which are extrapolated from a Gaussian smearing of 0.2 eV. Each energy had a search for lower electronic states. rev-vdW-DF2's also tested for a magnet, and the other methods have spin only where it found one. Wavenumbers are with the slab held still, so by the reduced mass the stretch of a bond to one of its atoms is too low, by up to about half where that atom is much the lighter. Reactants and products are each at their lowest found, and apart, from runs that aren't among those timed here. Atoms count as bonded within 1.22 times the sum of their covalent radii plus 0.1 Å, and hollows of different stacking aren't told apart.", "search": "The learned potential PET-MAD began 18 scans and 40 guesses with the bonds half made, and refined the lowest, which it also tried at 24 other places. Another learned potential climbed from 32 copies of the lowest tops. DFT tried 3 of the lowest paths, and a lower one may exist. Moves between sites and conformers are taken to be faster than the step. One calculator jumped between all these structures, which is the likely cause of any warning on its trajectory's energy.", "known_errors": ["Against 15 barriers of small molecules on Ru, Rh, Ir and NiAl, derived from measurements (three are those of functionals that match molecular beams, one of them RPBE), the mean absolute error was 0.41 eV (46% of the mean size) in rev-vdW-DF2, 0.50 (55%) in r²SCAN+rVV10, 0.35 (39%) in optB88-vdW and 0.16 (18%) in RPBE. On average rev-vdW-DF2 put the 7 from the gas 0.56 eV (77%) too low, the 5 splittings on the surface 0.29 eV (31%) too low and the 3 recombinations 0.28 eV (22%) too high. In rev-vdW-DF2, 29 differences between them of over 0.2 eV (0.87 on average) were 58% off, and 86% had the right sign. So rev-vdW-DF2 missed our pass mark (0.2 eV and 25%, with differences under 50% off and 85% right in sign). RPBE met it. Trends between faces are barely tested. No measured case had a halogen, a precursor or a large ligand, or was on Mo or a silicide.", "In all 26 whole reactions that were checked against tabulated enthalpies (of metal halides, carbonyls and RuO₄), all four methods put the way from the gaseous precursor to the film too far uphill, by a mean 1.6 to 1.9 eV a molecule (47% to 57% of the mean size). Their spread doesn't show this error, and how it's shared among the steps is unknown.", "A random 162 steps were searched again on PET-MAD alone, about three times as hard and from another seed. In rev-vdW-DF2 its top was over 0.1 eV lower (about 14% of a typical barrier) in 24, and that much higher in 11. Only 10 of the lower ones were converged saddles that lead to the products, and those were at most 0.5 eV lower.", "As a test of the program alone, VASP made r²SCAN+rVV10 single points on the same structures for 1099 steps of smaller fragments without spin. Its barriers differed from our DFT code's by a mean 0.004 eV (0.6% of their mean size), and by at most 0.03."], "outcome": "The top is a saddle that was converged on DFT's forces, with a negative curvature along its mode. DFT relaxations from its two sides gave the structures before and after it. Those could stop at 0.05 eV/Å, so either may be a shelf and no true minimum.", "top_above_the_reactants_eV": {"rev-vdW-DF2": 0.26, "r²SCAN+rVV10": 0.26, "optB88-vdW": 0.29, "RPBE": 0.24, "range": "0.05 eV, 19% of their mean size (0.03 eV without RPBE)"}, "reaction_energy_eV": {"rev-vdW-DF2": -0.19, "r²SCAN+rVV10": -0.35, "optB88-vdW": -0.12, "RPBE": -0.28, "range": "0.23 eV, 98% of their mean size (0.23 eV without RPBE)", "signs": "agree"}, "rates": {"about": "By transition-state theory, at kT/h over the highest in free energy of the top and the two sides, with no tunnelling, diffusion or count of equivalent paths. Where two fragments meet, a constant is per site, and is to be multiplied by both coverages. The adsorbate's atoms vibrate harmonically on a rigid slab, with imaginary modes and those under 50 cm⁻¹ raised to that, which understates the entropy of what is loosely bound.", "°C": [200, 300, 400], "forward": {"rev-vdW-DF2_zero_point_change_to_the_top_eV": -0.03, "rev-vdW-DF2_prefactor_over_the_top_at_300_°C_per_s": "1.8e+12", "log10_rate_constant_per_s": {"rev-vdW-DF2": [9.8, 10.3, 10.6], "r²SCAN+rVV10": [9.8, 10.3, 10.6], "optB88-vdW": [9.5, 10.0, 10.4], "RPBE": [10.0, 10.4, 10.7], "range": [0.5, 0.4, 0.3], "range_without_RPBE": [0.3, 0.3, 0.2]}}, "backward": {"rev-vdW-DF2_zero_point_change_to_the_top_eV": -0.03, "rev-vdW-DF2_prefactor_over_the_top_at_300_°C_per_s": "1.9e+12", "log10_rate_constant_per_s": {"rev-vdW-DF2": [7.8, 8.6, 9.1], "r²SCAN+rVV10": [6.0, 7.1, 7.9], "optB88-vdW": [8.2, 9.0, 9.5], "RPBE": [7.0, 7.9, 8.6], "range": [2.2, 1.9, 1.6], "range_without_RPBE": [2.2, 1.9, 1.6]}}}, "in_rev-vdW-DF2": {"apart": {"AlHI*": "Al to 2 Al and 1 Cu; H to 1 Al", "AlI*": "Al to 5 Al and 1 Cu", "H*": "H to 1 Al and 1 Cu"}, "along_the_path": {"before": {"eV_against_the_top_on_the_structures_mesh": -0.04, "parting_Al1–H2_Å": 1.77, "bonded": "Al to 4 Al and 1 Cu; H to 1 Al"}, "top": {"eV_against_the_top_on_the_structures_mesh": 0.0, "parting_Al1–H2_Å": 1.89, "bonded": "Al to 4 Al and 1 Cu; H to 1 Al"}, "after": {"eV_against_the_top_on_the_structures_mesh": -0.14, "parting_Al1–H2_Å": 3.26, "bonded": "Al to 5 Al and 1 Cu; H to 1 Al and 1 Cu"}}, "at_the_top": {"bonds_to_the_slab_Å": {"Al1–Cu(s)": [2.53], "Al1–Al(s)": [2.72, 2.73, 3.06, 3.15], "H2–Al(s)": [1.78]}, "own_bonds_Å": {"Al1–H2": 1.89, "Al1–I3": 2.52}, "bader_charge_e": -0.21, "bader_charges_e": {"Al1": 1.27, "H2": -0.79, "I3": -0.7}, "work_function_eV": {"clean": 4.6, "with_it": 4.98}, "d_band_centre_of_the_bonded_atoms_when_clean_eV": -3.3, "largest_move_of_a_slab_atom_Å": 0.29, "wavenumbers_cm-1": "14 21 68 140 167 324 359 756 1157", "structure_Å": "Al1 0.00 0.00 1.18; H2 0.29 -1.83 0.82; I3 0.13 0.12 3.70; Al(s) -0.11 0.83 -1.86; Al(s) 1.06 -1.58 -0.77; Cu(s) 1.94 0.76 -0.26; Al(s) -2.31 -0.71 -0.06; Al(s) 0.53 2.79 0.04"}}, "doubts": ["Some of these results are doubtful; see the notes after them."], "notes_on_the_results": {"doubts": ["On a rigid slab the saddle has no imaginary mode, so its lowest one is left out of the rates."]}, "run_times": ["a search for a fragment's poses with the learned potential PET-MAD (75 atoms): 203 s on 16 vCPUs (Intel Xeon).", "a search for a step's saddles with the learned potential PET-MAD (75 atoms): 759 s on 16 vCPUs (Intel Xeon).", "rev-vdW-DF2 search for a saddle and its ends in our DFT code, with the learned potential PET-MAD choosing the steps (75 atoms): 1,654 s on 16 vCPUs (Intel Xeon).", "rev-vdW-DF2 relaxation of a slab in our DFT code (72 atoms): 53 s on 16 vCPUs (Intel Xeon).", "rev-vdW-DF2 single point on a slab in our DFT code, with a search for lower electronic states, 3 runs (72 to 75 atoms): 18 to 276 s each on 16 vCPUs (AMD EPYC, Intel Xeon).", "r²SCAN+rVV10 single point on a slab in our DFT code, with a search for lower electronic states, 2 runs (72 to 75 atoms): 74 to 152 s each on 16 vCPUs (AMD EPYC, Intel Xeon).", "optB88-vdW single point on a slab in our DFT code, with a search for lower electronic states, 2 runs (72 to 75 atoms): 28 to 51 s each on 16 vCPUs (AMD EPYC, Intel Xeon).", "RPBE single point on a slab in our DFT code, with a search for lower electronic states, 2 runs (72 to 75 atoms): 21 to 37 s each on 16 vCPUs (AMD EPYC, Intel Xeon).", "searches for saddles and their ends with a learned potential, and not DFT (75 atoms): 5 s on one shared H100.", "rev-vdW-DF2 force constants of an adsorbate by finite differences in our DFT code (75 atoms): 561 s on 16 vCPUs (Intel Xeon)."]}